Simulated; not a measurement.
{"formula": "Ba2SbAs", "space_group": "Cm", "property": "electric field gradients and quadrupole couplings", "method": {"name": "r²SCAN+rVV10", "program": "dft", "known_error": "In our tests on 74 crystals, 83 quadrupole couplings of various elements lay typically 10% from the measured ones, and within 25% four times in five, though small ones can be far off."}, "notes": ["The gradients are for atoms at rest. Vzz is the tensor's principal value of largest size. A coupling is the size of eQVzz/h, for the isotope's tabulated quadrupole moment Q (Stone, IAEA, INDC(NDS)-0833, 2021). A site's number counts its element's sites in the structure's order.", "Spin–orbit coupling is left out, which can move the gradients at and beside Sb. In our tests it moved some heavy elements' by next to nothing, and Bi's in Bi₂Se₃ by over half."], "caution": "Some of these results are doubtful; see the notes after them.", "structure": {"cell": {"a": 12.099, "b": 4.735, "c": 5.147, "beta": 99.72}, "sites": [["Ba", "2a", 0, 0, 0], ["Ba", "2a", 0.2541, 0, 0.4638], ["Sb", "2a", 0.5419, 0, 0.5428], ["As", "2a", 0.7257, 0, 0.9147]], "relaxed_in": "r²SCAN+rVV10", "starting_structure": "a calculated one from the Alexandria database"}, "values": {"sites": {"Ba1": {"Vzz_1e21_V_per_m2": 7.77, "asymmetry": 0.09, "isotope": "137Ba", "quadrupole_coupling_size_MHz": 44.3, "highest_NQR_line_MHz": 22.2}, "Ba2": {"Vzz_1e21_V_per_m2": 5.82, "asymmetry": 0.45, "isotope": "137Ba", "quadrupole_coupling_size_MHz": 33.2, "highest_NQR_line_MHz": 17.1}, "Sb": {"Vzz_1e21_V_per_m2": 44.0, "asymmetry": 0.01, "isotope": "121Sb", "quadrupole_coupling_size_MHz": 577, "highest_NQR_line_MHz": 173}, "As": {"Vzz_1e21_V_per_m2": 28.1, "asymmetry": 0.01, "Vzz_axis": "towards a neighbouring Sb", "isotope": "75As", "quadrupole_coupling_size_MHz": 211, "highest_NQR_line_MHz": 105}}}, "ground_state": {"method": "r²SCAN+rVV10", "program": "dft", "energy_above_hull_meV_per_atom": 71, "magnetic_order": "none"}, "notes_on_the_results": {"notes": ["By Löwdin's projections, As's p orbital along the axis of Vzz holds 0.97 electrons, and the two across it 1.43 each on average. These counts move charge from anions to cations, so they compare only between sites with like neighbours, and to about 0.03 electron. In our tests such counts followed large changes of a gradient, but not always those of about 10%.", "At Ba1, Ba2 and Sb, a coarser mesh of k-points may change the gradient by up to a quarter, or by 0.04 × 10²¹ V/m² where it is small.", "The remaining notes are on the crystal's structure and ground state.", "The ground state's bands, in r²SCAN+rVV10, touch or overlap only slightly, and that functional can close a real gap."]}, "run_times": {"this_property": ["r²SCAN+rVV10 single point with electric field gradients, 2 runs (4 atoms): 34 s (3,072 k-points) and 57 s (7,680 k-points) on 16 vCPUs (AMD EPYC).", "r²SCAN+rVV10 single point (4 atoms, 1,536 k-points): 28 s on 16 vCPUs (AMD EPYC).", "Together these used 32 vCPU-minutes."]}}